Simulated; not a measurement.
{"formula": "LaRhF6", "space_group": "Fm-3m", "property": "band gap under pressure", "method": {"name": "r²SCAN, from cells of slightly less and more volume with the shape and atoms relaxed, at 0 K", "program": "dft", "known_error": "In our tests of r²SCAN on nine mostly stiff crystals without moments, the gap's dE/d ln V was on average 1.0 eV from the measured one and its dE/dP 7 meV per GPa, though a soft crystal's error per GPa can be many times that."}, "notes": ["The remaining notes are on the crystal's structure and ground state.", "In our tests on compounds of Rh, Ir, Pd, Pt or Au with oxygen or a halogen, the gap in r²SCAN was typically 30 to 50% narrower than HSE06's, which may itself be too wide."], "values": {"gap_slope_with_pressure_meV_per_GPa": 35.0, "gap_slope_with_log_volume_eV": -2.93, "least_direct_gap_slope_with_log_volume_eV": -2.94, "hydrostatic_bulk_modulus_GPa": 83.5}, "structure": {"cell": {"a": 8.586}, "sites": [["La", "4a", 0, 0, 0], ["Rh", "4b", 0.5, 0.5, 0.5], ["F", "24e", 0.2702, 0, 0]], "relaxed_in": "r²SCAN", "starting_structure": "a calculated one from the Alexandria database"}, "ground_state": {"method": "r²SCAN", "program": "dft", "energy_above_hull_meV_per_atom": 105, "band_gap_eV": 2.5, "magnetic_order": "none"}, "notes_on_the_results": {"notes": ["With 2% less and more volume (steps of 0.02 in ln V), and the shape and atoms relaxed, the pressure changes by +1.75 and −1.59 GPa, which is a bulk modulus of 83.5 GPa.", "The r²SCAN gap changes by +60 meV when squeezed and by −57 meV when stretched, so dE/d ln V is −2.93 eV and dE/dP is 35.0 meV per GPa.", "The least direct gap changes by +60 meV when squeezed and by −58 meV when stretched, so its dE/d ln V is −2.94 eV and its dE/dP is 35.2 meV per GPa."]}, "run_times": {"this_property": ["r²SCAN relaxation in a fixed cell, 3 runs (8 atoms, 6×6×6 k-mesh): from 10 s (1 step) to 17 s (3 steps) on 4 vCPUs (Intel Xeon), summing to 42 s.", "r²SCAN single point with band energies, 3 runs (8 atoms, 4×4×4 k-mesh): from 7 s (bands at 23 k-points) to 8 s (bands at 22 k-points) on 4 vCPUs (Intel Xeon), summing to 23 s.", "Together these used 4.3 vCPU-minutes."]}}